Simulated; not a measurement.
{"formula": "NbIrAuZn", "space_group": "P4mm", "property": "Bader charges", "method": {"name": "r²SCAN, with Bader's analysis of the density", "program": "our DFT code", "known_error": "In our tests on over 100 crystals, our DFT code's and VASP's mean charges of an element differed by 0.01 e in the median, and by about 0.3 e at most, in perchlorates, where our DFT code's match a calculation with all the electrons."}, "notes": ["A Bader charge is not an oxidation state: in a salt it's usually smaller, and in an alloy it also counts how the atoms share the space.", "Our own script averages the atoms' charges, and gives any maximum of the density on a bond between two like atoms of a non-metal or metalloid to those atoms.", "Electrons between the atoms, as in an electride, count as an atom's unless the density has a maximum there.", "The values leave out spin–orbit coupling."], "structure": {"cell": {"a": 2.919, "c": 7.333}, "sites": [["Nb", "1a", 0, 0, 0], ["Ir", "1b", 0.5, 0.5, 0.2423], ["Au", "1b", 0.5, 0.5, 0.712], ["Zn", "1a", 0, 0, 0.464]], "relaxed_in": "r²SCAN", "starting_structure": "a calculated one from the Alexandria database"}, "values": {"mean_charges_e": {"Nb": 1.24, "Ir": -1.01, "Au": -0.75, "Zn": 0.53}, "mean_basin_volumes_Å3": {"Nb": 13.3, "Ir": 18.5, "Au": 19.9, "Zn": 10.8}}, "ground_state": {"method": "r²SCAN", "program": "our DFT code", "energy_above_hull_meV_per_atom": 36, "magnetic_order": "none"}, "run_times": {"this_property": ["Our DFT code, r²SCAN single point with Bader charges (4 atoms, 3,380 k-points): 28 s on 4 vCPUs (AMD EPYC)."]}}